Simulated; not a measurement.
{"formula": "Sr6As2N", "space_group": "P2_1/c", "property": "orbital make-up of the electronic states", "method": {"name": "r²SCAN+rVV10, with Löwdin's projections of the states", "program": "our DFT code", "known_error": "In our tests on 61 crystals, our DFT code and VASP agreed within 0.05 eV on a centre and 1 point on a share nine times in ten, but another choice of orbitals often changes a share by 10 to 60% of itself, and typically moves a centre by 0.1 eV, or by 0.3 for an early metal's d and 0.7 for a metal's p."}, "notes": ["Our DFT code projects the states on free atoms' orbitals, made orthogonal by Löwdin's method, and our own script averages over energy, so counts and shares are approximate.", "The remaining notes are on the crystal's structure and ground state.", "r²SCAN+rVV10 can give a metal moments that are too large, or that the real one lacks, and can choose the wrong order."], "caution": "The crystal's structure or ground state is in some doubt; see the notes after the results.", "structure": {"cell": {"a": 7.013, "b": 8.297, "c": 11.896, "beta": 124.31}, "sites": [["Sr", "4e", 0.1266, 0.034, 0.245], ["Sr", "4e", 0.201, 0.7103, 0.0557], ["Sr", "4e", 0.3659, 0.1533, 0.0578], ["As", "4e", 0.301, 0.1131, 0.7458], ["N", "2a", 0, 0, 0]], "relaxed_in": "r²SCAN+rVV10", "starting_structure": "a calculated one from the Alexandria database"}, "values": {"filled_shells": null, "shares_at_the_fermi_level_percent": null}, "ground_state": {"method": "r²SCAN+rVV10", "program": "our DFT code", "energy_above_hull_meV_per_atom": 58, "magnetic_order": "ferromagnetic", "kind_of_order_is_decided_in_this_method": false}, "notes_on_the_results": {"notes": ["A run for this analysis departs from the ground state's: a moment differs by 1.58 μB. So one of the two isn't converged, or they are in different states. For that reason its figures, which follow, don't count as the crystal's values. Filled states per atom, of the shells that this analysis covers, with their centre, and in brackets their mean energies around the 10% and the 90% mark: As 4s, 1.8 electrons at −10.59 eV (−10.70 to −9.73); As 4p, 4.9 electrons at −2.58 eV (−3.39 to −1.84); N 2p, 4.9 electrons at −2.38 eV (−3.13 to −1.96). Energies are from the Fermi level, and states are counted down to −12 eV, or −17 for As 4s. A shell may have gaps between its marks, and a little weight in a distant band can pull either one far out.", "A run for this analysis departs from the ground state's: a moment differs by 1.58 μB. So one of the two isn't converged, or they are in different states. For that reason its figures, which follow, don't count as the crystal's values. States at the Fermi level, per eV and per atom of each element: Sr 4d 0.276, As 4s 0.012, As 4p 0.077 and N 2p 0.053. So the states there are 63% Sr 4d, 1% As 4s, 6% As 4p, 2% N 2p and 28% in other orbitals. The d shell of Sr is wide enough to take in part of its neighbours' states, so its share can be too high. All the states, of both spins, per eV and atom: 0.293 at the Fermi level. Below it they average 0.045 over 0.3 eV and 0.221 over 1.5 eV, and above it 0.331 and 0.719. Averaged over about 0.1 eV, the curve that gives those means has 0.051 at its own Fermi level, so the figures at the Fermi level depend much on how the states are smeared and sampled. Within 1.5 eV of the Fermi level, and averaged over about 0.1 eV, that density is highest (0.92) at +0.50 eV. It is lowest (0.015) at the lower end of that range.", "The remaining notes are on the crystal's structure and ground state.", "The magnetic order is undecided, since the states that were compared may fill their orbitals differently.", "An earlier run with moments ended about 16 meV per atom below the ground state that is given, in a state of the electrons that the final runs didn't find again. So the crystal's energy is probably too high by about that, and the differences between its magnetic orders are in doubt."]}, "run_times": {"this_property": ["Our DFT code, r²SCAN+rVV10 single point with density of states, 8 runs (18 atoms, 560-point k-mesh for the density of states, spin-polarised): from 3.1 min (100 k-points) to 9.1 min (336 k-points) on 16 vCPUs, summing to 43 min.", "Of these, the runs added for the analysis of the shells (methods run: r²SCAN+rVV10) used 4.6 vCPU-hours.", "Of these, the runs added for the analysis of the Fermi level (methods run: r²SCAN+rVV10) used 7.0 vCPU-hours.", "A calculation may also rest on runs that weren't added for it."]}}